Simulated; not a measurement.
{"fragment": "RuCl(CO)", "formula": "RuCOCl", "covered_by": "C*, 6 in the cell, or 5.6 a nm²", "face": "RuAl(100)", "about": "Part of a network of reactions for the thermal atomic layer deposition of RuAl on itself. The slab was cut from the crystal at rev-vdW-DF2's lattice (a = 2.993 Å), and is 8.8 Å thick, with its lowest 57% of atoms held and Al outermost. In rev-vdW-DF2 it had the lowest surface energy of 8 endings of 5 low-index faces that aren't polar, each in its smallest cell, at chemical potentials midway between those of the film's equilibria with its two neighbouring solids. In rev-vdW-DF2's tests of this slab with Cl, CO and an adatom, a finer k-mesh than the energies' moved an energy of adsorption by up to 0.02 eV (0.9%), a wider cell (where the site was the same) by 0.02 eV (0.9%), and more held layers by 0.02 eV (1.2%), where the percentages are of those energies' mean size.", "method": "Plane-wave PAW DFT in our DFT code. rev-vdW-DF2 made the structures and vibrations, from starts that learned potentials proposed, and r²SCAN+rVV10, optB88-vdW and RPBE are single points on those structures. optB88-vdW is close kin to rev-vdW-DF2, so their agreement shows little. RPBE has no dispersion, so it binds large fragments too weakly, to the slab and to each other. A star marks what is adsorbed. Energies are electronic, with no zero-point energy unless they say so. PET-MAD ran with D3 dispersion. The slab is Al48Ru36, with its lowest 48 atoms held, in a cell of 1.07 nm² by 27.5 Å, with a dipole correction. Its k-mesh is 2×2 shifted for structures and 3×3 for energies, which are extrapolated from a Gaussian smearing of 0.2 eV. Each energy had a search for lower electronic states. rev-vdW-DF2's also tested for a magnet, and the other methods have spin only where it found one. In a bond or a structure the slab's atoms are marked (s) and the layer's (l), and z is from the slab's highest atom under the layer alone. Atoms count as bonded within 1.22 times the sum of their covalent radii plus 0.1 Å, and hollows of different stacking aren't told apart. Wavenumbers are with the slab held still, so by the reduced mass the stretch of a bond to one of its atoms is too low, by up to about half where that atom is much the lighter. The layer is held still too, so the stretch of a heavy atom's bond to one of its light atoms can be several times too low. The layer's copies are spectators, and whatever the equation names is added to them. Every structure has that same count, which stay whole on the slab but are arranged anew, and its energy is taken against the layer alone, as its own search arranged it, which needn't be the lowest way. What is added can squeeze the spectators into the rest of a small cell, which can cost more than on a wide face at this coverage. Only a metal atom that is added, bare or in a complex, may bond to spectators, and not if one of its ligands is their like. Any other bond to one counts as another species, and so as another step. Whether such a layer would form, or last at a process's temperature, isn't tested here.", "the_layer_alone_in_rev-vdW-DF2": {"copies_by_their_bonds": {"C to 4 Al and 1 Ru": 4, "C to 2 Al and 2 Ru": 2}, "copies_under_a_slab_atom": 2, "it_rebuilds_the_face": "It moves atoms of the slab by up to about 1.1 Å."}, "known_errors": ["Against 9 binding energies of H, O and small molecules on Ru, Rh and Ir, derived from measurements, the mean absolute error was 0.33 eV (29% of the mean size) in rev-vdW-DF2, 0.49 (43%) in r²SCAN+rVV10, 0.33 (29%) in optB88-vdW and 0.29 (25%) in RPBE. In rev-vdW-DF2, all of them were too strong. RPBE's error is mostly that of NH₃ and two alkanes, which it binds too weakly or not at all. In rev-vdW-DF2, 7 differences between them of over 0.2 eV (0.61 on average) were 25% off, and 100% had the right sign. So rev-vdW-DF2 missed our pass mark (0.2 eV and 25%, with differences under 50% off and 85% right in sign). Trends between faces are barely tested. No measured case had a halogen, a precursor or a large ligand, or was on Mo or a compound.", "In all 26 whole reactions that were checked against tabulated enthalpies (of metal halides, carbonyls and RuO₄), all four methods put the way from the gaseous precursor to the film too far uphill, by a mean 1.6 to 1.9 eV a molecule (47% to 57% of the mean size). Their spread doesn't show this error, and how it's shared among the steps is unknown.", "That check is of clean faces. Among spectators only two values were checked, water's binding among O on Ru and CO's barrier to burning among O on Rh (with 0.44 of a layer, against the measured 0.5), and the mean absolute error was 0.18 eV (20% of the mean size) in rev-vdW-DF2, 0.33 (37%) in r²SCAN+rVV10, 0.18 (21%) in optB88-vdW and 0.27 (30%) in RPBE. These are too few for a pass.", "A lower arrangement may exist. A fragment that is no step's reactant has seldom had such a start.", "Of 161 random states and tops on covered faces, a search twice as long from another seed found one lower by over 0.1 eV for 29 (18%), by 1.12 eV at most, and only a higher one for 25. It found one for 1 of the 2 that had none.", "In 14 random cases with no spin in the narrower cells, VASP's r²SCAN+rVV10 gave the saddles' heights over their two ends within 0.008 eV of this program's on average (1.0% of their mean size), and 0.04 eV at worst."], "search": "The learned potential PET-MAD relaxed 68 starts, and then 48 changes to the lowest. Some were set aside, as two spectators came within bonding distance (2 starts). Another learned potential relaxed the lowest again. DFT relaxed 4 of the proposed structures.", "reaction": "Ru(solid) + CH4(g) + H2O(g) + HCl(g) → RuCl(CO)* + 3.5 H2(g)", "its_energy_eV": {"covered": {"rev-vdW-DF2": 0.06, "r²SCAN+rVV10": 0.06, "optB88-vdW": -0.05, "RPBE": 0.78, "range": "0.83 eV, 349% of their mean size (0.11 eV without RPBE)", "signs": "differ"}, "clean": {"rev-vdW-DF2": 0.2, "r²SCAN+rVV10": 0.53, "optB88-vdW": -0.08, "RPBE": 0.45}}, "rise_from_the_clean_face_eV": {"rev-vdW-DF2": -0.15, "r²SCAN+rVV10": -0.47, "optB88-vdW": 0.02, "RPBE": 0.32, "range": "0.79 eV, 329% of their mean size (0.49 eV without RPBE)", "signs": "differ, but only by RPBE's"}, "in_rev-vdW-DF2": {"bonded": "Ru to 4 Al; C to 1 Al; O to 1 Al; Cl to 1 Al", "bonded_on_the_clean_face": "Ru to 4 Al and 1 Ru; C to 1 Al; Cl to 1 Al", "bonds_to_the_slab_Å": {"Ru1–Al(s)": [2.41, 2.47, 2.64, 3.05], "C2–Al(s)": [2.47], "O3–Al(s)": [1.88], "Cl4–Al(s)": [2.31]}, "own_bonds_Å": {"Ru1–C2": 1.8, "C2–O3": 1.25, "Ru1–Cl4": 2.5}, "bader_charge_e": -2.52, "bader_charges_e": {"Ru1": -0.84, "C2": 0.42, "O3": -1.35, "Cl4": -0.75}, "work_function_eV": {"the_layer_alone": 4.41, "with_it": 4.92}, "to_the_nearest_spectators_Å": ["O3–C(l) 3.27", "O3–C(l) 3.53", "O3–C(l) 3.55"], "structure_Å": "Ru1 0.00 0.00 0.82; C2 -0.25 -1.71 1.32; O3 -0.47 -2.93 1.43; Cl4 -0.19 2.40 1.49; Al(s) -0.22 2.57 -0.81; Al(s) 2.10 0.61 -0.66; Al(s) -1.83 0.08 -0.83; Al(s) 0.70 -1.48 -0.95; Al(s) -1.06 -4.22 0.19; C(l) -3.06 -4.27 -0.05; C(l) -0.95 -3.98 -1.91; C(l) -0.56 -6.20 0.06"}, "notes_on_the_results": {"doubts": ["RuCl(CO)*, with the layer, moves an atom of the slab by about 1.23 Å, so it doesn't simply lie on the face as that was cut."]}, "run_times": ["a search for a fragment's layers with the learned potential PET-MAD (98 atoms): 721 s on 16 vCPUs (AMD EPYC).", "anneals by molecular dynamics, and relaxations with a learned potential, and not DFT (90 atoms): 89 s on one shared H100.", "relaxations with a learned potential, and not DFT, 2 runs (90 to 94 atoms): 1 to 2 s each on one shared H100.", "rev-vdW-DF2 relaxation of a slab in our DFT code, 8 runs (90 to 94 atoms): 45 to 177 s each on 16 vCPUs (AMD EPYC, Intel Xeon).", "rev-vdW-DF2 single point on a slab in our DFT code, with a search for lower electronic states, 4 runs (90 to 94 atoms): 27 to 515 s each on 16 vCPUs (AMD EPYC, Intel Xeon).", "a search for a fragment's poses with the learned potential PET-MAD (88 atoms): 343 s on 16 vCPUs (AMD EPYC).", "a search for a fragment's poses among spectators with the learned potential PET-MAD (94 atoms): 433 s on 16 vCPUs (Intel Xeon).", "r²SCAN+rVV10 single point on a slab in our DFT code, with a search for lower electronic states, 2 runs (90 to 94 atoms): 266 to 381 s each on 16 vCPUs (Intel Xeon).", "optB88-vdW single point on a slab in our DFT code, with a search for lower electronic states, 2 runs (90 to 94 atoms): 64 to 126 s each on 16 vCPUs (Intel Xeon).", "RPBE single point on a slab in our DFT code, with a search for lower electronic states, 2 runs (90 to 94 atoms): 30 s each on 16 vCPUs (AMD EPYC).", "rev-vdW-DF2 force constants of an adsorbate by finite differences in our DFT code (94 atoms): 386 s on 16 vCPUs (Intel Xeon)."]}